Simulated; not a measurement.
{"formula": "Cu2GeS3", "space_group": "Fdd2", "property": "band gap", "method": {"name": "HSE06, without phonons or spin–orbit coupling, but for the values that name the coupling", "program": "dft", "known_error": "In our tests on 80 compounds of Cu or Ag, HSE06 missed the measured gap by 0.35 eV on average, and was usually too narrow."}, "notes": ["The change that spin–orbit coupling makes to the gap is from HSE06 made self-consistent with it."], "structure": {"cell": {"a": 7.46, "b": 22.419, "c": 10.493}, "sites": [["Cu", "8a", 0, 0, 0], ["Cu", "8a", 0, 0, 0.4964], ["Cu", "16b", 0.0048, 0.1687, 0.4957], ["Ge", "16b", 0.0166, 0.3321, 0.4968], ["S", "16b", 0.0001, 0.4159, 0.8758], ["S", "16b", -0.0018, 0.0827, 0.8687], ["S", "16b", 0.0027, 0.2474, 0.8731]], "relaxed_in": "r²SCAN", "starting_structure": "a calculated one from the Materials Project"}, "values": {"band_gap_eV": 1.05, "gap_type": "direct", "valence_top_at": "Γ", "conduction_bottom_at": "Γ", "least_direct_gap_eV": 1.05, "band_gap_with_spin_orbit_eV": 1.04, "least_direct_gap_with_spin_orbit_eV": 1.04}, "measured": ["Measured on Cu2GeS3 (Cc): band gap 1.59 eV (exciton photoluminescence).", "Measured on Cu2GeS3 (Cc): band gap 1.65 eV (powder, 295 K, quantum-efficiency edge)."], "ground_state": {"method": "r²SCAN", "program": "dft", "energy_above_hull_meV_per_atom": 12, "band_gap_eV": 0.25, "magnetic_order": "none"}, "run_times": {"this_property": ["HSE06 single point with band energies (24 atoms, 48 k-points, bands at 2 k-points): 97 s on 32 vCPUs (AMD EPYC).", "HSE06 single point with band energies (24 atoms, 15 k-points, bands at 4 k-points): 66 s on 16 vCPUs (AMD EPYC).", "r²SCAN+SOC single point with band energies (24 atoms, 32 k-points, with a search for the band edges over many further k-points): 78 s on 16 vCPUs (AMD EPYC).", "HSE06+SOC single point (24 atoms, 15 k-points): 2.4 min on 32 vCPUs (AMD EPYC).", "Together these used 2.8 vCPU-hours."]}}